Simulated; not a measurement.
{"formula": "CsYMnCl6", "space_group": "P312", "property": "electric field gradients and quadrupole couplings", "method": {"name": "r²SCAN+U+rVV10 (U = 1.7 eV on Mn)", "program": "dft", "known_error": "In our tests on 74 crystals, none a known magnet or with a U, 83 quadrupole couplings lay typically 10% from the measured ones, but small ones can be far off, and in four salts with nearly degenerate d orbitals Fe's Mössbauer splittings were mostly 1.6 to 3 times too large."}, "notes": ["The gradients are for atoms at rest. Vzz is the tensor's principal value of largest size. A coupling is the size of eQVzz/h, for the isotope's tabulated quadrupole moment Q (Stone, IAEA, INDC(NDS)-0833, 2021).", "The gradients are those of the magnetic state, whose order, uneven filling of the orbitals or slight distortion can give a site a gradient or an asymmetry that the structure's symmetry forbids. Where it makes a site's atoms differ, the largest is given. An NQR line leaves out the hyperfine field of that order, which would split it.", "The remaining notes are on the crystal's structure and ground state.", "In our tests on five chlorides and bromides, the gap in r²SCAN with a U was up to 1.5 eV too narrow.", "r²SCAN+U+rVV10 can choose the wrong magnetic order, or give one to a crystal that really has none."], "caution": "The crystal's structure or ground state is in some doubt; see the notes after the results.", "values": {"sites": {"Cs": {"Vzz_1e21_V_per_m2": -5.28, "asymmetry": 0.0, "isotope": "133Cs", "quadrupole_coupling_size_MHz": 0.438, "highest_NQR_line_MHz": 0.094}, "Y": {"Vzz_1e21_V_per_m2": 0.51, "asymmetry": 0.0}, "Mn": {"Vzz_1e21_V_per_m2": -0.36, "asymmetry": 0.0, "isotope": "55Mn", "quadrupole_coupling_size_MHz": 2.87, "highest_NQR_line_MHz": 0.86}, "Cl": {"Vzz_1e21_V_per_m2": -4.47, "asymmetry": 0.6, "Vzz_axis": "at 88° to its shortest bond (to Mn)", "isotope": "35Cl", "quadrupole_coupling_size_MHz": 8.82, "highest_NQR_line_MHz": 4.67}}}, "structure": {"cell": {"a": 6.733, "c": 7.634}, "sites": [["Cs", "1a", 0, 0, 0], ["Y", "1d", "1/3", "2/3", 0.5], ["Mn", "1f", "2/3", "1/3", 0.5], ["Cl", "6l", 0.3792, 0.0103, 0.3045]], "relaxed_in": "r²SCAN+U+rVV10 (U = 1.7 eV on Mn)", "starting_structure": "a calculated one from the Alexandria database"}, "ground_state": {"method": "r²SCAN+U+rVV10", "program": "dft", "energy_above_hull_meV_per_atom": 42, "magnetic_order": "ferromagnetic", "kind_of_order_is_decided_in_this_method": false}, "notes_on_the_results": {"notes": ["By Löwdin's projections, Cl's p orbital along the axis of Vzz holds 1.90 electrons, and the two across it 1.82 each on average. These counts move charge from anions to cations, so they compare only between sites with like neighbours, and to about 0.03 electron. In our tests an imbalance of under 0.2 electron followed the gradient poorly.", "The remaining notes are on the crystal's structure and ground state.", "The magnetic order is undecided, since the lowest states are too close to rank with confidence.", "The gap depends on the order: in r²SCAN+U+rVV10 and on the same k-points, another state, with opposed spins and no net moment, has a gap that is 0.07 eV wider."]}, "run_times": {"this_property": ["r²SCAN+U+rVV10 single point with electric field gradients (9 atoms, 192 k-points, spin-polarised): 41 s on 16 vCPUs (Intel Xeon).", "r²SCAN+U+rVV10 single point (9 atoms, 192 k-points, spin-polarised): 51 s on 16 vCPUs (Intel Xeon).", "Together these used 25 vCPU-minutes."]}}